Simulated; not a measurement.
{"formula": "SmPtGa", "space_group": "Pnma", "property": "electric field gradients and quadrupole couplings", "method": {"name": "r²SCAN", "program": "our DFT code", "known_error": "These runs use's own PAW data, which differ from the ground state's."}, "notes": ["The gradients are for atoms at rest. Vzz is the tensor's principal value of largest size. A coupling is the size of eQVzz/h, for the isotope's tabulated quadrupole moment Q (Stone, IAEA, INDC(NDS)-0833, 2021).", "Spin–orbit coupling is left out, which can move the gradients at and beside Pt. In our tests it moved some heavy elements' by next to nothing, and Bi's in Bi₂Se₃ by over half.", "We haven't compared a gradient at Pt with measurement, so the known error doesn't cover it.", "In our tests on five metals of lanthanides with 4f in the core, each relaxed in both codes, our DFT code's and VASP's gradients at atoms other than the lanthanide and Pt differed by up to a quarter, and small ones and their asymmetries by more.", "Any hyperfine field from the 4f moments of Sm is left out.", "The remaining notes are on the crystal's structure and ground state.", "Sm is calculated as trivalent, with its 4f electrons held in the core, so their moment and levels are left out. Its PAW file is pslibrary's, regenerated with an added f projector that was set by agreement with VASP.", "The ground state's values with spin–orbit coupling are our DFT code's without it, plus the changes that VASP finds in r²SCAN, since our DFT code can't add it with our PAW files that hold 4f electrons in the core."], "caution": "Some of these results are doubtful; see the notes after them.", "values": {"sites": {"Sm": {"Vzz_1e21_V_per_m2": null}, "Pt": {"Vzz_1e21_V_per_m2": 28.1, "asymmetry": 0.25, "Vzz_axis": "at 83° to its shortest bond (to Ga)"}, "Ga": {"Vzz_1e21_V_per_m2": 6.63, "asymmetry": 0.22, "isotope": "69Ga", "quadrupole_coupling_size_MHz": 27.4, "highest_NQR_line_MHz": 13.8}}}, "structure": {"cell": {"a": 7.074, "b": 4.456, "c": 7.671}, "sites": [["Sm", "4c", 0.0164, 0.25, 0.1981], ["Pt", "4c", 0.2827, 0.25, 0.9035], ["Ga", "4c", 0.1707, 0.25, 0.5766]], "relaxed_in": "r²SCAN", "starting_structure": "a calculated one from the Materials Project"}, "ground_state": {"method": "r²SCAN", "program": "our DFT code", "energy_above_hull_meV_per_atom": 0, "magnetic_order_without_4f_moments": "none"}, "notes_on_the_results": {"notes": ["In 10²¹ V/m², Vzz comes out as +5.13 (asymmetry 0.07) at Sm. That isn't given as a value, since the 4f electrons are frozen as a round shell, which leaves out their own gradient.", "By Löwdin's projections in our DFT code, Pt's d orbitals hold 8.96 electrons, and dxy + dx²−y² − (dxz + dyz)/2 − dz² is −0.02, with z along the axis of Vzz. These counts move charge from anions to cations, so they compare only between sites with like neighbours, and to about 0.03 electron. A positive imbalance makes Vzz more positive, but uneven p orbitals, which aren't counted, often outweigh it.", "The gradient at Pt is what is left of large parts that cancel.", "At Ga, a coarser mesh of k-points may change the gradient by up to a quarter, or by 0.04 × 10²¹ V/m² where it is small."]}, "run_times": {"this_property": ["Our DFT code, r²SCAN single point with electric field gradients (12 atoms, 770 k-points): 2.1 min on 4 vCPUs (Intel Xeon).", "Our DFT code, r²SCAN single point with electric field gradients on a coarser k-mesh as a check (12 atoms, 400 k-points): 85 s on 4 vCPUs (Intel Xeon).", "Our DFT code, r²SCAN single point (12 atoms, 400 k-points): 18 s on 16 vCPUs (AMD EPYC).", "Together these used 19 vCPU-minutes."]}}